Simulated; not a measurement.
{"formula": "Sb2S3", "space_group": "P-1", "property": "point defect", "of": {"defect": "P on S's site", "site": ["S", "2i", 0.2777, 0.4308, 0.6141]}, "method": {"name": "r²SCAN+rVV10 supercell at one k-point, searched from several starting structures in PBEsol, corrected for its size, and set against HSE06's band edges", "program": "VASP 6.6.1, with our DFT code for the band edges and the permittivity, and pydefect 0.10.1 for the correction", "known_error": "Twenty-four acceptors' levels were 0.26 eV from measured ones on average, and mostly too deep; formation energies were 0.5 eV off for Schottky and Frenkel pairs, nearly all in halides, and a like calculation of neutral oxygen vacancies was 0.8 eV off."}, "notes": ["The remaining notes are on the crystal's structure and ground state.", "The gap in r²SCAN+rVV10 is typically 20 to 30% too narrow, by our tests."], "caution": "Some of these results are doubtful; see the notes after them.", "structure": {"cell": {"a": 6.211, "b": 8.804, "c": 10.501, "alpha": 100.19, "beta": 97.85, "gamma": 89.09}, "sites": [["Sb", "2i", 0.0624, 0.1378, 0.1507], ["Sb", "2i", 0.1632, 0.8184, 0.3454], ["Sb", "2i", 0.42, 0.6965, 0.6632], ["Sb", "2i", 0.3882, 0.3664, 0.8343], ["S", "2i", 0.0593, 0.0904, 0.3766], ["S", "2i", 0.0383, 0.27, 0.8752], ["S", "2i", 0.2321, 0.394, 0.2366], ["S", "2i", 0.2777, 0.4308, 0.6141], ["S", "2i", 0.3106, 0.7678, 0.8841], ["S", "2i", 0.4879, 0.892, 0.2608]], "relaxed_in": "r²SCAN+rVV10", "starting_structure": "a guess, made by putting other elements into another crystal's structure, and relaxing or resizing it with learned potentials"}, "values": {"host_band_gap_eV": 2.44, "stable_charges": [1, -1], "transition_levels": [{"charges": "+1/-1", "above_valence_band_eV": 1.09, "below_conduction_band_eV": 1.35}], "formation_energy_with_fermi_level_at_valence_band_top_eV": {"+1": 0.28, "0": 1.49, "-1": 2.46}, "formation_energy_with_fermi_level_in_mid_gap_eV": 1.24, "growth_for_these_energies": {"favours_the_defect": "most", "chemical_potentials_from_elements_at_0_K_eV": {"P": -0.1, "S": -0.44}, "in_equilibrium_with": ["solid SbS (structure by analogy)", "solid SbPS₄ from the Materials Project"]}, "capture_of_a_carrier": {"charge_before": 0, "captures": "electron", "zero_phonon_line_eV": 1.46, "relaxation_energy_eV": 0.52, "mean_phonon_energy_meV": 20, "huang_rhys_factor": null, "classical_barrier_to_nonradiative_capture_eV": 0.43, "emission_peak_if_radiative_eV": 0.94, "emission_width_at_300_K_eV": 0.4}}, "ground_state": {"method": "r²SCAN+rVV10", "program": "our DFT code", "energy_above_hull_meV_per_atom": 39, "magnetic_order": "none"}, "notes_on_the_results": {"notes": ["Charges from +1 to −1 were calculated, in a supercell of 60 atoms whose images lie 10.9 Å apart. There, at one mean-value k-point, away from Γ, VASP relaxed eleven defect structures with PBEsol, and then, with r²SCAN+rVV10, the best at each charge that the defect held. A relaxation stops, often at its first step in the second functional, once it is predicted to gain under 4 meV more in the first or 8 meV in the second, and that gain is counted. One that runs out of steps may have up to 50 meV left. The size correction (after Kumagai and Oba) uses a static permittivity of 8.0 to 12.2 by axis. Of three sites it is on the one that is lowest at a charge of −1, by 0.12 and 0.24 eV in PBEsol. Its other charges were started only there, and on another site its levels may differ. Of the six sites that S has, only three were calculated.", "Aligned by the mean electrostatic potential, HSE06's valence-band top lies 0.32 eV below r²SCAN+rVV10's, and its conduction-band bottom 0.18 eV above r²SCAN+rVV10's, whose gap is 1.94 eV with the supercell's settings. These values leave out spin–orbit coupling, which narrows the ground state's gap by 0.03 eV. Unless it is said below, a deep level stays put while those edges move, so its depth changes by that edge's shift.", "The level (+1/−1) takes more than one electron at once (negative U), and there the charge 0 lies 0.11 eV higher.", "At a charge of −1, it has 3 Sb at 2.53 to 2.68 Å, where S had 2 Sb at 2.47 Å, and lies 0.3 Å off the site, and one Sb atom has moved 0.9 Å towards the defect's site. At a charge of +1, it has 1 S at 2.17 Å and 1 Sb at 2.53 Å, where S had 2 Sb at 2.47 Å (of which 1 Sb is now 2.67 Å away), and lies 0.4 Å off the site, and one S atom has moved 1.1 Å towards the defect's site.", "At a charge of 0 the defect can capture an electron from the conduction-band bottom, which frees 1.46 eV. The atoms then move, by 12.7 amu^½ Å in mass-weighted distance, and give 0.52 eV to phonons, so the emission peaks at 0.94 eV. Of that relaxation, 0.13 eV is the correction for the cell's size, mostly for the ions' polarisation beyond it. The motion and its forces are only those within the cell. By the forces that set off that motion, the phonons' mean energy is 20 meV, and so the Huang–Rhys factor is 26. That makes the band 0.24 eV wide at half its height in the cold, and 0.40 eV at 300 K. The two states' parabolas cross 0.43 eV up, which is the classical barrier to capture without light. Any error in HSE06's gap passes into these energies. This capture is at the level (0/−1), 0.98 eV above the valence-band top and 1.46 eV below the conduction-band bottom. That isn't among the levels above, since the state at a charge of 0 misses being stable by 0.11 eV where it comes nearest. In that state, with one unpaired electron and 64% of the atoms' spin on one P, it has 2 Sb at 2.56 Å, where S had 2 Sb at 2.47 Å. Stiff modes rule the phonons' mean energy, and far softer ones the atoms' motion, so that Huang–Rhys factor can't be trusted. In our tests in GaN, this method's emission peaks were 0.15 to 0.9 eV too low.", "Only the nearest neighbours are listed, so longer bonds may be left out. HSE06 often makes so wide a gap too narrow, by a few tenths of an eV or, in the widest, by over 2 eV, so levels may lie further from one edge or both than is given, and one just inside the true gap may be missed. The edges' error also passes into the formation energies of charged states, and of those with a shallow or localised carrier.", "The remaining notes are on the crystal's structure and ground state.", "The crystal lies 39 meV per atom above another structure of this formula, one from the Materials Project in space group Pnma, whose strongest bonds, judged by their lengths, form chains."]}, "run_times": {"this_property": ["Our DFT code, r²SCAN single point (20 atoms, 24 k-points): 18 s on 4 vCPUs (AMD EPYC).", "Our DFT code, r²SCAN single point (20 atoms, 72 k-points): 14 s on 16 vCPUs (AMD EPYC).", "Our DFT code, r²SCAN single point with band energies, 3 runs (20 atoms, 24 k-points): from 9 s (bands at 15 k-points) to 14 s (bands at 45 k-points) on 16 vCPUs (AMD EPYC), summing to 36 s.", "Our DFT code, HSE06 single point with band energies (20 atoms, 24 k-points, bands at 4 k-points): 4.2 min on 32 vCPUs (AMD EPYC).", "Our DFT code, r²SCAN single point with band energies (20 atoms, 40 k-points, bands at 4 k-points): 11 s on 16 vCPUs (AMD EPYC).", "Our DFT code, r²SCAN DFPT Γ-point phonons, permittivity and Born charges with their ground state (20 atoms, 36 k-points, further k-points of its own for the field's response): 2.2 min on 16 vCPUs (AMD EPYC).", "pydefect, finite-size charge corrections, 12 runs: 2 to 3 s each on 4 vCPUs, summing to 31 s.", "Its runs, timed or not, include those on the perfect crystal, and any on an element, but not those behind its hull of competing phases."]}}